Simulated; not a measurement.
{"formula": "RbHfSe3", "space_group": "C2/m", "property": "band gap", "method": {"name": "HSE06, without phonons or spin–orbit coupling, but for the values that name the coupling", "program": "dft", "known_error": "In our tests on 27 semiconductors to which it gave under 1 eV, HSE06 missed the measured gap by 0.2 eV on average."}, "notes": ["The change that spin–orbit coupling makes to the gap is from HSE06 made self-consistent with it.", "Coordinates of k are in the reciprocal axes of the conventional cell."], "structure": {"cell": {"a": 17.386, "b": 3.876, "c": 10.066, "beta": 118.87}, "sites": [["Rb", "4i", 0.1042, 0, 0.2707], ["Hf", "4i", 0.3151, 0, 0.1947], ["Se", "4i", 0.1482, 0, 0.9608], ["Se", "4i", 0.2168, 0, 0.6631], ["Se", "4i", 0.4863, 0, 0.3743]], "relaxed_in": "r²SCAN+rVV10", "starting_structure": "a calculated one from the Alexandria database"}, "values": {"band_gap_eV": 0.78, "gap_type": "indirect", "valence_top_at": "zone-boundary point k = (0, 0, 0.5)", "conduction_bottom_at": "zone-boundary point k = (0.5, 0.5, 0)", "least_direct_gap_eV": 0.85, "least_direct_gap_at": "zone-boundary point k = (0, 0, 0.5)", "band_gap_with_spin_orbit_eV": 0.77, "least_direct_gap_with_spin_orbit_eV": 0.84}, "ground_state": {"method": "r²SCAN+rVV10", "program": "dft", "energy_above_hull_meV_per_atom": 65, "band_gap_eV": 0.29, "band_gap_with_spin_orbit_eV": 0.28, "magnetic_order": "none"}, "run_times": {"this_property": ["HSE06 single point with band energies, 5 runs (10 atoms): from 22 s (24 k-points, bands at 1 k-point) to 64 s (60 k-points, bands at 4 k-points) on 16 vCPUs (Intel Xeon), summing to 4.0 min.", "HSE06+SOC single point with band energies (10 atoms, 24 k-points, bands at 1 k-point): 88 s on 32 vCPUs (Intel Xeon).", "Together these used 1.8 vCPU-hours."]}}